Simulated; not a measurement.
{"material": "YPt₂ on GaN(0001)", "family": "contacts to nitride semiconductors", "design": {"semiconductor": "GaN", "face": "(0001)", "contact": "YPt2"}, "name": "YPt₂ on GaN(0001)", "semiconductor": "GaN", "semiconductor_face": "(0001)", "contact": "YPt2", "contact_structure": "relaxed from COD 2310882", "contact_space_group": "Fd-3m", "spin": "none, so any magnetic order is left out", "terminating_element": null, "segregated_element": null, "method": "Periodic cells of alternating semiconductor and contact, each with two interfaces and its own orientation of the contact, which takes the strain. The learned potential PET-MAD chose each cell's endings and arrangement. Our DFT code then relaxed all but the semiconductor's middle in r²SCAN (PAW, 480 eV). A barrier joins r²SCAN's Fermi level to the bulk's HSE06 band edges through the electrostatic potential in that middle, with spin–orbit coupling in the valence edge. It is the named face's, and the interface energy is the mean of that face's and the opposite one's. The interface energy is against the bulk semiconductor and the strained contact, whose strain energy is the learned potential's, at the chemical potentials given, which are in the middle of any range that is left free, and against the pure element for any added atoms. That with no reservoir has each cell at the potentials that favour it least, of those that the two crystals allow. A relaxation has settled once its forces are under 0.12 eV/Å and the next step promises under 0.03 eV, or once they are under 0.35 eV/Å and two steps have gained under 0.03 eV.", "check_against_measurements": {"summary": "This method failed its comparison with measurements on such contacts. Against published electron barriers of 13 contacts on GaN and AlN, it was 1.16 eV off (root mean square), though studies of n-type and p-type layers differ by more than that among themselves. Within one study, the difference between two contacts was 1.00 eV off, which is worse than the 0.42 eV of predicting none. AlGaN₂, BN, most compounds and interface energies are unchecked. That comparison came before the search was made to favour stoichiometric faces, and a rerun of most of its cases was still worse than predicting none. The calculated gaps of GaN and AlN are 3.15 and 5.61 eV, against a measured 3.43 (Liu et al., MRS Proceedings) and 6.02 (Physical Review B 82, 075208, 2010). So these values are this method's, and aren't known to be a real contact's.", "properties": {}}, "notes": ["with one cell, the barrier is that of the arrangement found, and another search could give a different one", "on this polar face the barrier is rough, as the potential's slope in the semiconductor's middle is followed in a straight line to the face", "every interface is clean and at 0 K; the search lets the outer 3 to 4 Å of each crystal mix, which for a reactive metal can take up most or all of the contact, as that may be only 11 Å thick", "the search is short and can miss the lowest arrangement, and the barriers have no image lowering or band bending", "the k-mesh is shifted to leave out the zone's centre, so states at a band's very edge aren't sampled; a negative barrier means that the Fermi level lies in the band, and its size is rough", "VASP supplied the band edges' small steps from the k-mesh to the true extrema, and the spin–orbit shift", "in choosing the cells, any more or less N than a stoichiometric face has was priced at whichever end of the semiconductor's range of chemical potentials favours it least", "the search could add or remove outer atoms, so the element that meets the contact needn't be the one that usually ends this face"], "electron_barrier_eV": 1.43, "hole_barrier_eV": 1.72, "hse06_band_gap_eV": 3.15, "interface_energy_J_per_m2": 0.98, "interface_energy_with_no_reservoir_J_per_m2": 1.79, "values_are": "means over the cells", "cells_without_a_result": 0, "barrier_standard_error_eV": 0.27, "barrier_standard_error_is": "from the 0.27 eV by which such a contact's cells usually scatter", "chemical_potentials_against_the_elements_eV": {"Ga": -0.65, "N": -0.65, "Y": -1.78, "Pt": -0.89}, "cells": [{"contact_face": "(111)", "contact_strains_percent": [2.1, 2.1], "area_angstrom2": 26.4, "formula": "Ga26N26Pt11Y7", "electron_barrier_eV": 1.43, "hole_barrier_eV": 1.72, "interface_energy_J_per_m2": 0.98, "rough_electron_barrier_at_the_opposite_face_eV": -0.08, "k_mesh": [6, 6, 1], "largest_force_eV_per_angstrom": 0.034, "relaxation_settled": true, "thickest_mixed_layer_angstrom": 0.0, "contact_atoms": 18, "contact_atoms_over_3.6_angstrom_from_the_semiconductors": 12, "structure_from_the_learned_potential": {"lattice_angstrom": [[0.0, 5.523, 0.0], [-4.783, -2.761, 0.0], [1.766, 1.009, 36.15]], "species": ["Pt", "Pt", "Pt", "Y", "Y", "N", "N", "N", "Ga", "Ga", "Ga", "N", "N", "N", "Ga", "Ga", "Ga", "N", "N", "N", "Ga", "Ga", "Ga", "N", "N", "N", "Ga", "Ga", "Ga", "N", "N", "N", "Ga", "Ga", "Ga", "N", "N", "N", "Ga", "Ga", "Ga", "N", "N", "N", "Ga", "Ga", "Ga", "N", "N", "Ga", "N", "Ga", "Ga", "N", "N", "Ga", "Ga", "Y", "Pt", "Pt", "Pt", "Y", "Pt", "Y", "Pt", "Pt", "Pt", "Y", "Pt", "Y"], "cartesian_positions_angstrom": [[-2.529, 2.279, -14.525], [-2.237, -0.565, -14.56], [-4.694, -1.662, -14.503], [-4.777, 0.92, -12.839], [-1.589, 0.919, -12.244], [-1.525, 2.738, -10.794], [-3.196, 0.068, -10.794], [-0.049, 5.48, -10.79], [-1.622, 4.539, -10.026], [-3.222, 1.902, -10.028], [-4.706, -0.916, -10.028], [-1.601, 4.596, -8.111], [-3.186, 1.854, -8.112], [-4.768, -0.924, -8.111], [-3.183, 0.008, -7.444], [-0.003, 0.0, -7.444], [-1.587, 2.758, -7.444], [-3.187, 0.002, -5.516], [-0.0, -0.0, -5.517], [-1.591, 2.76, -5.516], [0.003, 1.842, -4.856], [-1.593, -0.92, -4.856], [-3.187, 1.843, -4.856], [0.0, 1.841, -2.917], [-1.594, -0.92, -2.917], [-3.188, 1.841, -2.917], [-3.188, 0.0, -2.277], [0.0, 0.0, -2.277], [-1.594, 2.761, -2.277], [-3.188, 0.0, -0.32], [0.0, 0.0, -0.32], [-1.594, 2.761, -0.32], [0.0, 1.841, 0.32], [-1.594, -0.92, 0.32], [-3.188, 1.841, 0.32], [0.0, 1.841, 2.277], [-1.594, -0.92, 2.277], [-3.188, 1.841, 2.277], [-3.188, 0.0, 2.917], [0.0, 0.0, 2.917], [-1.594, 2.761, 2.917], [-3.191, -0.001, 4.88], [-0.002, 0.003, 4.88], [-1.591, 2.758, 4.863], [-0.008, 1.846, 5.516], [-1.595, -0.932, 5.499], [-3.181, 1.847, 5.5], [-1.595, -0.946, 7.45], [-3.17, 1.852, 7.45], [-1.598, 2.761, 8.206], [-4.793, -0.916, 7.494], [-0.005, 5.504, 8.065], [-3.172, 0.008, 8.063], [-4.789, 2.653, 10.0], [-3.084, 0.077, 9.994], [-3.112, 1.912, 10.618], [-1.6, -0.925, 10.726], [-4.764, -0.9, 11.083], [-2.275, 3.107, 12.688], [-4.687, 1.706, 13.098], [-2.265, 0.327, 13.117], [-4.614, -0.956, 14.532], [-2.912, 2.046, 15.108], [-1.418, 4.588, 15.622], [-3.839, 3.234, 17.331], [-1.412, 1.894, 17.334], [-3.778, 0.475, 17.164], [-1.394, 4.67, 18.87], [-4.529, -0.771, 19.456], [-2.983, 1.918, 19.963]]}, "structure_relaxed_in_r2scan": {"lattice_angstrom": [[0.0, 5.523, 0.0], [-4.783, -2.761, 0.0], [1.865, 1.095, 36.193]], "species": ["Pt", "Pt", "Pt", "Y", "Y", "N", "N", "N", "Ga", "Ga", "Ga", "N", "N", "N", "Ga", "Ga", "Ga", "N", "N", "N", "Ga", "Ga", "Ga", "N", "N", "N", "Ga", "Ga", "Ga", "N", "N", "N", "Ga", "Ga", "Ga", "N", "N", "N", "Ga", "Ga", "Ga", "N", "N", "N", "Ga", "Ga", "Ga", "N", "N", "Ga", "N", "Ga", "Ga", "N", "N", "Ga", "Ga", "Y", "Pt", "Pt", "Pt", "Y", "Pt", "Y", "Pt", "Pt", "Pt", "Y", "Pt", "Y"], "cartesian_positions_angstrom": [[-2.504, 2.292, -14.555], [-2.298, -0.573, -14.544], [-4.704, -1.728, -14.542], [-4.778, 0.924, -12.993], [-1.592, 0.923, -12.284], [-1.538, 2.733, -10.763], [-3.188, 0.063, -10.765], [-0.051, 5.491, -10.764], [-1.619, 4.543, -10.044], [-3.225, 1.895, -10.043], [-4.715, -0.912, -10.044], [-1.601, 4.596, -8.1], [-3.189, 1.853, -8.1], [-4.77, -0.923, -8.1], [-3.185, 0.006, -7.456], [-0.004, 0.0, -7.456], [-1.589, 2.758, -7.456], [-3.187, 0.003, -5.511], [-0.001, 0.0, -5.511], [-1.592, 2.76, -5.511], [0.002, 1.841, -4.863], [-1.594, -0.92, -4.863], [-3.188, 1.842, -4.863], [0.0, 1.841, -2.917], [-1.594, -0.92, -2.917], [-3.188, 1.841, -2.917], [-3.188, 0.0, -2.277], [0.0, 0.0, -2.277], [-1.594, 2.761, -2.277], [-3.188, 0.0, -0.32], [0.0, 0.0, -0.32], [-1.594, 2.761, -0.32], [0.0, 1.841, 0.32], [-1.594, -0.92, 0.32], [-3.188, 1.841, 0.32], [0.0, 1.841, 2.277], [-1.594, -0.92, 2.277], [-3.188, 1.841, 2.277], [-3.188, 0.0, 2.917], [0.0, 0.0, 2.917], [-1.594, 2.761, 2.917], [-3.195, -0.008, 4.866], [-0.008, 0.001, 4.866], [-1.596, 2.755, 4.857], [-0.011, 1.842, 5.525], [-1.6, -0.935, 5.508], [-3.19, 1.84, 5.499], [-1.601, -0.946, 7.452], [-3.198, 1.839, 7.431], [-1.621, 2.748, 8.189], [-4.794, -0.918, 7.488], [-0.015, 5.505, 8.085], [-3.173, 0.006, 8.086], [-4.73, 2.699, 10.013], [-3.02, 0.125, 10.007], [-2.981, 1.998, 10.559], [-1.514, -0.794, 10.863], [-4.62, -0.873, 11.165], [-2.201, 3.137, 12.676], [-4.6, 1.701, 13.119], [-2.161, 0.358, 13.17], [-4.541, -0.949, 14.589], [-2.845, 2.076, 15.106], [-1.343, 4.586, 15.653], [-3.737, 3.293, 17.347], [-1.316, 1.953, 17.322], [-3.674, 0.53, 17.225], [-1.308, 4.737, 18.867], [-4.487, -0.755, 19.489], [-2.902, 1.982, 19.951]]}}], "notes_on_the_results": {"notes": ["the search could add or remove atoms at the chemical potentials given, as if from a reservoir, and the interface energy includes what that gained; had the two crystals been their only source, with pure elements left over, the same cells would give 1.79 J/m², or less if those elements reacted in turn"]}, "run_times": ["structure search with the learned potential PET-MAD (70 atoms): 414 s on 16 vCPUs (AMD EPYC).", "r²SCAN relaxation in our DFT code (70 atoms): 176 s on 16 vCPUs (AMD EPYC).", "r²SCAN single point in our DFT code (70 atoms): 170 s on 16 vCPUs (AMD EPYC)."]}